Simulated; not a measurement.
{"material": "amorphous SiO₂/largely crystalline HfO₂ with an oxide layer of 75% B and 25% Sn", "family": "dipole layers between amorphous silica and largely crystalline hafnia", "design": {"dopant": "Sn", "codopant": "B", "share": 75}, "added_cations_1e14_per_cm2": {"B": 5.44, "Sn": 1.81}, "method": "Learned potentials made this structure. NEP89 quenched the two films, and PET-MAD relaxed them, and then, with every mass set to 25 u, melted the middle of the stack at 5000 K, held it at 3200 K for 4.5 ps, cooled it to 1400 K in 9 ps and then to 100 K, and relaxed it. r²SCAN at 500 eV (PAW, Γ point, dipole correction) then relaxed it for up to 12 steps, towards 0.12 eV/Å. Atoms tagged 0 stayed where the potentials put them, and those tagged 2 moved as one body. The undoped stacks' and crystalline oxides' values were calculated beforehand in the DFT code, with the same PAW files. A threshold shift is the vacuum step of a blank, which is the same stack with a layer of HfO₂, less this stack's.", "check_against_measurements": "This method missed its check: for six elements, differences between mean shifts were 0.32 V off, where 0.25 was allowed and predicting no change gives 0.44. That supports a large change's direction, and not its size. The other quantities are unchecked. No measured shift was compared for B. No measured shift was compared for Sn.", "limits": "There is no silicon channel, gate metal or fixed charge, and the layer was put at the interface by hand. The potentials have no explicit long-range electrostatics. PET-MAD's energies favour large dipoles more than r²SCAN's do, so it probably exaggerates differences between layers. The slab's free faces can set its gap. The melt's height is fixed by an assumed volume for each oxide, which the added thickness mostly repeats.", "note": "This is one small glass. Its step scatters from glass to glass by 0.6 to 1.2 V, depending on the layer, so only the mean of many is a prediction. A state's shares are as the DFT code divides it among the atoms, and another division would give other shares.", "zero_of_the_shifts": "The blank only adds HfO₂ to HfO₂, which should shift nothing, yet its vacuum step lies 0.26 ± 0.05 V from that of the stack with no layer, for an unknown cause. So the zero of these shifts is unsure by about that much, and those from the blank were mostly more negative than the measured ones. This layer's mean shift is negative from the blank and positive from the stack with no layer, so the calculation doesn't show which way it moves a threshold.", "threshold_shift_of_all_cells_V": {"mean": -0.013, "standard_error": 0.08, "cells": 111, "mean_from_the_stack_with_no_layer": 0.24}, "r2SCAN": {"vacuum_step_hafnia_less_silica_eV": -1.555, "slab_gap_eV": 3.49, "highest_filled_state_shares": {"O": 0.94, "Si": 0.01, "Hf": 0.04, "B": 0.02, "Sn": 0.0}, "lowest_empty_state_shares": {"O": 0.58, "Si": 0.03, "Hf": 0.03, "B": 0.01, "Sn": 0.34}, "threshold_shift_V": 0.138, "largest_force_left_eV_per_angstrom": 1.811, "dopants": {"B": {"effective_coordination_number": 2.95, "oxygen_bond_angstrom": 1.371, "share_of_its_oxygens_on_Si": 0.27, "share_of_its_oxygens_on_Hf": 0.47}, "Sn": {"effective_coordination_number": 4.5, "oxygen_bond_angstrom": 2.006, "share_of_its_oxygens_on_Si": 0.56, "share_of_its_oxygens_on_Hf": 0.33}}, "Si_O_Si_bridges": 43, "oxygens_on_one_Si": 10, "O_O_bonds": 0}, "structure_from_the_learned_potentials": {"cell_angstrom": [10.5, 10.5, 29.0], "elements": "O O O O O O Si O O O O O Si Si O O Si O O Si O O Si Si O O O Si O Si Si O O O O O Si O O O Si O O Si Si Si O Si Si Si Si Si O O Si Si O O O O O Si O O Si O O O O O O O Hf O Hf Hf O Hf Hf Hf O Hf O O O O O O O Hf Hf O Hf Hf O O O O Hf O O O Hf O O O O Hf O O O O O Hf O O O Hf Hf Hf O Hf O O O Hf Hf O O O O O O O O O O Hf Hf O O O Hf O O B O Sn B O B O O O B O O Sn B O O B O O O", "tags": "110111010000111101000011111101010110011010100010111110011111100110000001211121212222122121212111212211212112111221112111122221221122122221211122111111111111111111111", "positions_angstrom": [[8.389, 4.215, 11.413], [0.611, 4.144, 12.856], [5.738, 10.232, 6.385], [7.345, 9.448, 11.643], [0.661, 6.384, 14.213], [4.36, 1.024, 10.928], [6.43, 6.566, 7.614], [3.176, 8.989, 12.862], [1.25, 0.537, 7.498], [0.655, 1.933, 5.378], [3.642, 8.702, 6.823], [6.142, 5.999, 9.135], [4.9, 4.194, 11.842], [4.994, 6.662, 10.142], [10.062, 1.317, 9.179], [2.141, 0.787, 12.18], [0.728, 7.141, 8.014], [2.26, 1.805, 9.526], [9.621, 7.134, 5.468], [8.644, 1.46, 8.353], [10.139, 5.967, 7.772], [3.02, 0.403, 5.705], [1.514, 5.491, 13.156], [7.826, 0.212, 12.561], [6.579, 8.122, 13.75], [7.657, 1.635, 11.827], [9.866, 6.473, 11.341], [9.636, 6.622, 14.731], [0.461, 9.756, 5.273], [6.655, 8.045, 12.109], [0.999, 1.764, 8.535], [4.354, 5.418, 10.952], [2.16, 6.698, 7.362], [1.007, 7.386, 9.565], [5.964, 3.395, 10.934], [4.944, 6.432, 6.899], [1.363, 0.512, 5.882], [7.818, 2.49, 9.329], [7.391, 6.69, 11.636], [7.773, 0.113, 8.126], [3.374, 0.599, 9.691], [8.379, 9.39, 5.956], [5.628, 4.786, 13.17], [7.14, 9.61, 7.013], [4.124, 10.233, 6.763], [3.674, 7.267, 7.534], [3.672, 3.168, 12.208], [10.28, 2.947, 6.363], [0.737, 7.26, 11.124], [6.478, 9.344, 14.858], [2.193, 9.674, 11.765], [7.506, 2.937, 10.866], [1.87, 6.332, 11.84], [0.056, 8.493, 7.419], [9.87, 8.713, 5.966], [3.591, 1.563, 12.284], [9.388, 0.011, 12.896], [0.827, 8.769, 11.779], [2.789, 5.016, 14.037], [9.246, 5.977, 16.154], [4.842, 1.157, 16.042], [9.252, 5.818, 6.416], [8.962, 2.128, 6.901], [5.32, 7.856, 11.205], [8.604, 5.712, 12.012], [9.746, 4.379, 5.772], [3.961, 7.389, 9.129], [6.796, 8.162, 7.677], [7.65, 5.815, 6.821], [4.055, 0.388, 8.256], [0.745, 3.134, 7.678], [2.669, 9.724, 10.208], [5.163, 6.665, 22.197], [8.469, 3.916, 18.849], [4.939, 0.464, 17.924], [7.812, 4.756, 16.884], [5.162, 2.781, 23.67], [7.051, 7.907, 19.462], [3.413, 4.077, 23.3], [1.59, 0.473, 18.374], [1.663, 2.781, 23.673], [6.914, 9.328, 23.298], [10.413, 0.298, 21.912], [6.913, 2.827, 21.716], [2.392, 5.036, 16.358], [5.165, 8.033, 23.668], [5.163, 10.473, 23.722], [1.629, 1.853, 20.027], [3.411, 2.826, 21.716], [1.808, 5.741, 18.072], [3.413, 9.327, 23.298], [5.496, 9.251, 19.067], [6.911, 4.077, 23.3], [10.129, 2.887, 19.541], [3.263, 9.717, 18.015], [0.609, 4.442, 18.869], [3.413, 0.299, 21.909], [6.951, 1.166, 18.07], [8.661, 6.663, 22.198], [10.416, 8.078, 21.712], [3.623, 6.907, 18.13], [8.546, 1.699, 20.168], [10.413, 9.325, 23.299], [10.245, 1.38, 18.166], [3.414, 5.55, 21.911], [0.676, 7.497, 17.684], [5.096, 1.5, 19.866], [1.662, 6.663, 22.196], [0.462, 9.718, 16.999], [1.666, 6.92, 20.007], [6.848, 6.467, 18.086], [8.663, 8.032, 23.669], [8.662, 10.474, 23.727], [6.879, 2.804, 19.495], [3.238, 1.689, 18.051], [9.808, 2.591, 14.109], [10.414, 2.825, 21.718], [8.536, 0.162, 17.479], [10.44, 8.096, 19.608], [3.523, 2.851, 19.684], [8.699, 9.175, 18.854], [5.164, 1.414, 22.198], [3.414, 8.076, 21.714], [1.663, 5.223, 23.724], [5.162, 5.223, 23.725], [5.106, 5.428, 18.65], [1.663, 1.413, 22.2], [8.664, 2.782, 23.673], [2.046, 8.258, 15.871], [6.117, 3.869, 17.809], [8.659, 5.223, 23.726], [6.912, 5.549, 21.911], [1.401, 9.528, 19.726], [6.916, 8.078, 21.713], [1.662, 8.031, 23.667], [6.915, 0.301, 21.91], [1.664, 10.472, 23.726], [3.548, 8.305, 19.483], [10.412, 4.077, 23.302], [1.6, 0.251, 14.748], [5.212, 6.926, 20.116], [8.78, 6.956, 20.106], [8.665, 1.414, 22.201], [10.411, 5.549, 21.912], [8.745, 5.826, 13.619], [4.859, 1.769, 14.844], [9.525, 8.254, 14.816], [3.166, 9.54, 14.75], [9.238, 2.242, 15.312], [1.278, 3.448, 15.046], [5.878, 4.249, 14.414], [9.266, 0.871, 15.632], [4.164, 1.09, 13.784], [4.945, 9.166, 15.442], [1.091, 8.494, 16.79], [6.556, 4.927, 15.352], [5.293, 4.076, 20.138], [10.311, 10.021, 14.52], [0.411, 3.377, 13.976], [7.363, 9.516, 16.234], [8.629, 3.059, 16.161], [2.2, 4.484, 15.176], [3.276, 4.506, 18.73], [6.89, 0.156, 13.93], [5.443, 2.95, 14.62]]}, "structure_after_r2SCAN": {"cell_angstrom": [10.5, 10.5, 29.0], "elements": "O O O O O O Si O O O O O Si Si O O Si O O Si O O Si Si O O O Si O Si Si O O O O O Si O O O Si O O Si Si Si O Si Si Si Si Si O O Si Si O O O O O Si O O Si O O O O O O O Hf O Hf Hf O Hf Hf Hf O Hf O O O O O O O Hf Hf O Hf Hf O O O O Hf O O O Hf O O O O Hf O O O O O Hf O O O Hf Hf Hf O Hf O O O Hf Hf O O O O O O O O O O Hf Hf O O O Hf O O B O Sn B O B O O O B O O Sn B O O B O O O", "tags": "110111010000111101000011111101010110011010100010111110011111100110000001211121212222122121212111212211212112111221112111122221221122122221211122111111111111111111111", "positions_angstrom": [[8.275, 4.098, 11.408], [0.889, 3.967, 13.128], [5.738, 10.232, 6.385], [7.262, 9.328, 11.684], [0.643, 6.053, 14.621], [4.273, 0.928, 10.917], [6.43, 6.566, 7.614], [3.08, 8.981, 12.767], [1.25, 0.537, 7.498], [0.655, 1.933, 5.378], [3.642, 8.702, 6.823], [6.142, 5.999, 9.135], [4.753, 4.106, 11.669], [4.939, 6.582, 10.11], [10.059, 1.317, 9.176], [1.976, 0.733, 12.095], [0.728, 7.141, 8.014], [2.259, 1.806, 9.517], [9.621, 7.134, 5.468], [8.644, 1.46, 8.353], [10.139, 5.967, 7.772], [3.02, 0.403, 5.705], [1.586, 5.425, 13.435], [7.731, 0.134, 12.549], [6.3, 8.047, 13.775], [7.536, 1.528, 11.763], [9.822, 6.295, 11.237], [9.548, 6.483, 14.726], [0.461, 9.756, 5.273], [6.557, 7.937, 12.153], [0.999, 1.764, 8.535], [4.189, 5.299, 10.746], [2.16, 6.698, 7.362], [1.036, 7.25, 9.592], [5.845, 3.279, 10.825], [4.944, 6.432, 6.899], [1.363, 0.512, 5.882], [7.783, 2.471, 9.295], [7.381, 6.622, 11.755], [7.773, 0.113, 8.126], [3.314, 0.55, 9.654], [8.379, 9.39, 5.956], [5.473, 4.809, 12.946], [7.14, 9.61, 7.013], [4.124, 10.233, 6.763], [3.674, 7.267, 7.534], [3.509, 3.121, 12.097], [10.28, 2.947, 6.363], [0.682, 7.131, 11.15], [6.341, 9.297, 14.825], [2.051, 9.622, 11.676], [7.397, 2.843, 10.824], [1.742, 6.307, 12.098], [0.056, 8.493, 7.419], [9.87, 8.713, 5.966], [3.42, 1.514, 12.185], [9.291, 0.014, 12.923], [0.718, 8.68, 11.718], [2.986, 5.115, 14.237], [8.908, 6.029, 16.136], [4.671, 1.441, 15.855], [9.252, 5.818, 6.416], [8.962, 2.128, 6.901], [5.241, 7.69, 11.251], [8.575, 5.582, 11.986], [9.746, 4.379, 5.772], [3.961, 7.389, 9.129], [6.796, 8.162, 7.677], [7.65, 5.815, 6.821], [4.055, 0.388, 8.256], [0.745, 3.134, 7.678], [2.544, 9.694, 10.122], [4.8, 6.386, 21.801], [8.138, 3.797, 18.71], [4.62, 0.316, 17.499], [7.56, 4.658, 16.718], [4.8, 2.502, 23.274], [6.678, 7.646, 19.112], [3.05, 3.798, 22.904], [1.325, 0.273, 18.047], [1.3, 2.503, 23.276], [6.551, 9.049, 22.902], [10.05, 0.02, 21.516], [6.55, 2.549, 21.32], [3.262, 4.673, 16.596], [4.802, 7.754, 23.272], [4.8, 10.195, 23.326], [1.303, 1.599, 19.684], [3.048, 2.548, 21.319], [1.514, 5.468, 17.787], [3.05, 9.049, 22.902], [5.165, 9.058, 18.737], [6.548, 3.798, 22.904], [9.79, 2.691, 19.187], [2.973, 9.584, 17.611], [0.29, 3.986, 18.07], [3.05, 0.021, 21.512], [6.564, 1.011, 17.74], [8.298, 6.385, 21.802], [10.054, 7.799, 21.316], [3.215, 6.831, 17.79], [8.216, 1.384, 19.704], [10.05, 9.046, 22.903], [9.991, 1.154, 17.874], [3.051, 5.271, 21.515], [0.512, 7.268, 17.304], [4.731, 1.296, 19.537], [1.3, 6.385, 21.8], [0.194, 9.462, 16.661], [1.117, 6.496, 19.629], [6.405, 6.25, 17.718], [8.3, 7.754, 23.273], [8.3, 10.195, 23.331], [6.504, 2.629, 19.126], [2.897, 1.551, 17.684], [10.205, 2.414, 14.426], [10.051, 2.546, 21.322], [8.234, 0.062, 17.446], [10.101, 7.832, 19.226], [3.168, 2.685, 19.33], [8.374, 8.968, 18.665], [4.801, 1.135, 21.801], [3.051, 7.798, 21.317], [1.3, 4.944, 23.327], [4.8, 4.945, 23.329], [4.606, 5.2, 18.107], [1.3, 1.135, 21.804], [8.301, 2.504, 23.277], [1.911, 8.164, 15.535], [5.83, 3.678, 17.44], [8.296, 4.944, 23.33], [6.549, 5.271, 21.514], [1.182, 9.21, 19.339], [6.554, 7.799, 21.316], [1.3, 7.753, 23.271], [6.552, 0.023, 21.514], [1.301, 10.194, 23.329], [3.302, 8.194, 19.12], [10.049, 3.799, 22.906], [1.46, 0.289, 14.744], [4.846, 6.658, 19.703], [8.425, 6.674, 19.701], [8.302, 1.136, 21.805], [10.048, 5.271, 21.516], [8.85, 5.566, 13.572], [4.801, 1.788, 14.584], [9.491, 8.087, 14.442], [3.026, 9.596, 14.626], [9.25, 2.13, 15.388], [1.646, 3.457, 15.355], [5.826, 4.148, 14.096], [8.977, 0.758, 15.578], [4.008, 1.032, 13.662], [4.811, 9.4, 15.513], [0.937, 8.274, 16.46], [6.451, 4.771, 15.086], [4.926, 3.861, 19.667], [10.17, 9.956, 14.564], [0.75, 3.264, 14.297], [7.275, 9.281, 16.141], [8.549, 3.011, 16.098], [2.702, 4.386, 15.385], [2.744, 4.568, 19.046], [6.753, 0.086, 13.892], [5.532, 2.788, 14.066]]}, "run_times": ["melt and quench of 2 cells with the learned potential PET-MAD, 64 runs (165 atoms): 3,891 to 7,274 s each on 4 vCPUs (AMD EPYC).", "r²SCAN relaxation, 127 runs (165 atoms): 132 to 909 s each on 16 vCPUs (AMD EPYC, Intel Xeon).", "HSE06 single point, 4 runs (165 atoms): 714 to 772 s each on 16 vCPUs (Intel Xeon)."]}